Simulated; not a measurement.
{"formula": "BaV2O6·H2O", "space_group": "P2_12_12_1", "property": "the elastic constants, and the bulk, shear and Young's moduli", "method": {"name": "small strains, starting from the crystal as relaxed in LDA", "program": "our DFT code", "run_in": "LDA", "as_run": ["Our DFT code strained the relaxed crystal, in LDA."], "by_quantity": ["bulk modulus: LDA, Hill's mean"], "in_general": "The cell is strained slightly along each independent direction, its atoms are relaxed, and the elastic constants are read from the stresses, in the ground state's own method and magnetic order. The moduli are Hill's means for a dense polycrystal at 0 K. They say how a perfect crystal gives at first, and nothing of when it yields or breaks. Our DFT code, VASP or ABINIT gives the forces and stresses, and our own scripts fit the constants to them. Outside our DFT code they also relax the atoms, and they correct VASP's stress for its cutoff."}, "notes": ["Our DFT code strained the relaxed crystal, in LDA."], "structure": {"cell": {"a": 7.23, "b": 8.847, "c": 9.486}, "sites": [["Ba", "4a", 0.2321, 0.1035, 0.4701], ["V", "4a", 0.0284, 0.771, 0.6766], ["V", "4a", 0.2147, 0.4934, 0.4891], ["O", "4a", 0.0052, 0.237, 0.656], ["O", "4a", 0.0482, 0.5927, 0.5911], ["O", "4a", 0.0934, 0.3762, 0.3897], ["O", "4a", 0.0973, 0.8571, 0.3451], ["O", "4a", 0.146, 0.6084, 0.0844], ["O", "4a", 0.1664, 0.3749, 0.8832], ["O", "4a", 0.2142, 0.8759, 0.6696], ["H", "4a", 0.0134, 0.866, 0.2615], ["H", "4a", 0.1585, 0.7578, 0.3378]], "relaxed_in": "LDA", "starting_structure": "one from the Crystallography Open Database (Avtamonova et al., Izvestiya Akademii Nauk SSSR, Neorganicheskie Materialy, 1988), to which we added H by geometry"}, "values": {"bulk_modulus_in_GPa": 39, "shear_modulus_in_GPa": 19, "Young's_modulus_in_GPa": 50}, "notes_on_the_results": {"notes": ["Elastic constants in GPa (atoms relaxed under strains of about 1%, x along a and y in the plane of a and b): C₁₁ = 71.2, C₁₂ = 36.1, C₁₃ = 27.4, C₂₂ = 94.6, C₂₃ = 30.4, C₃₃ = 37.7, C₄₄ = 15.9, C₅₅ = 23.0, C₆₆ = 27.3.", "A polycrystal, by Hill's mean: bulk modulus 39.5 GPa, shear modulus 19.2 GPa, Young's modulus 49.5 GPa, Poisson's ratio 0.29."]}, "run_times": {"this_calculation": ["Our DFT code, LDA relaxation in a fixed cell for the elastic constants, 7 runs (48 atoms, 36 k-points): from 24 s (2 steps) to 2.0 min (7 steps) on 16 vCPUs, summing to 9.3 min."]}}